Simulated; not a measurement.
{"formula": "Pr2Be2GeO7", "space_group": "P-42_1m", "property": "surface energy and band edges", "of": {"face": "(2 0 1)", "termination": "half a plane of O, with half a plane of O at 0.34 Å and O at 0.63 Å beneath it as cut"}, "method": {"name": "r²SCAN on a slab, with HSE06 for the band edges that are marked so", "program": "our DFT code", "known_error": "In our tests on ten faces, ionisation energies were on average 0.4 eV off in HSE06 and 0.8 in r²SCAN, and up to 1.1 and 1.7 too low (MgO), and seven faces' affinities 0.3 and 0.4 eV off on average, and up to 0.9 and 1.2; the surface energy is untested."}, "notes": ["The band edges are the crystal's own, and leave out the face's states in the gap.", "The cut isn't flat, but goes round some atoms.", "The cut breaks 12.6 Pr–O (2.39 to 2.67 Å), 2.1 Be–O (1.73 Å) and 2.1 Ge–O (1.75 Å) bonds per nm², for the two new faces together.", "The band edges leave out the 4f levels of Pr, which may really lie in the gap and set the ionisation energy or the affinity.", "The slab is bare and stoichiometric. A learned potential (PET-OMat) chose its cut and starting positions, from which r²SCAN relaxed it, with its middle held. A reconstruction may have been missed.", "The remaining notes are on the crystal's structure and ground state.", "Pr is calculated as trivalent, with its 4f electrons held in the core, so their moment and levels are left out. Its PAW file is pslibrary's, regenerated with an added f projector that was set by agreement with VASP.", "Pr's filled 4f level can really lie above the anions' bands, and narrow the gap greatly.", "The gap in r²SCAN is usually too narrow, unless a real 4f level lies inside it."], "caution": "Some of these results are doubtful; see the notes after them.", "structure": {"cell": {"a": 7.627, "c": 4.925}, "sites": [["Pr", "4e", 0.1597, 0.6597, 0.4956], ["Be", "4e", 0.367, 0.867, 0.0392], ["Ge", "2a", 0, 0, 0], ["O", "2c", 0, 0.5, 0.8324], ["O", "4e", 0.3583, 0.8583, 0.7196], ["O", "8f", 0.0769, 0.1732, 0.7987]], "relaxed_in": "r²SCAN", "starting_structure": "a measured one from the Crystallography Open Database", "slab": {"atoms": 144, "thickness_A": 18.1, "surface_cell": {"a": 7.63, "b": 12.46, "gamma": 90.0}}}, "values": {"surface_energy_J_per_m2": 1.24, "ionisation_energy_eV": 6.32, "electron_affinity_eV": 1.29, "ionisation_energy_hse06_eV": 7.05, "electron_affinity_hse06_eV": 0.96, "gap_at_face_eV": 4.21, "filled_surface_states_above_valence_top_eV": 0.27, "empty_surface_states_below_conduction_bottom_eV": 0.56, "tensile_surface_stress_averaged_over_directions_N_per_m": 1.6, "outer_atoms_move_out_from_slab_middle_A": {"O": -0.31}}, "ground_state": {"method": "r²SCAN", "program": "our DFT code", "energy_above_hull_meV_per_atom": 0, "magnetic_order_without_4f_moments": "none"}, "notes_on_the_results": {"notes": ["Relaxing moves O atoms by up to 1.4 Å, so the values are of a face that has rearranged, and may no longer end as it was cut.", "Another cut of this face gives 1.22 J/m²."]}, "run_times": {"this_property": ["The learned potential PET-OMat, first guess at the structure, which DFT may not use (24 atoms): 15 s on 4 vCPUs (AMD EPYC).", "The learned potential PET-OMat, screening and relaxations of candidate slabs, 4 runs (at most 128 atoms): from 2.6 min (1 face) to 12 min (12 faces) on 16 vCPUs (AMD EPYC), summing to 21 min.", "Our DFT code, r²SCAN relaxation in a fixed cell, 8 runs (cell with vacuum): from 41 s (72 atoms, 12 k-points, 5 steps) to 2.1 min (144 atoms, 6 k-points, 7 steps) on 16 vCPUs (AMD EPYC), summing to 10 min.", "Our DFT code, r²SCAN single point, 14 runs: from 18 s (96 atoms, 2 k-points, cell with vacuum) to 2.4 min (72 atoms, 66 k-points, cell with vacuum) on 16 vCPUs (AMD EPYC), summing to 11 min.", "Our DFT code, r²SCAN single point, 5 runs: from 16 s (24 atoms, 48 k-points) to 38 s (48 atoms, 6 k-points, cell with vacuum) on 4 vCPUs (AMD EPYC), summing to 1.9 min.", "Our DFT code, r²SCAN single point with band energies, 4 runs (cell with vacuum): from 63 s (72 atoms, 15 k-points, bands at 22 k-points) to 2.9 min (144 atoms, 6 k-points, bands at 14 k-points) on 16 vCPUs (AMD EPYC), summing to 8.6 min.", "Our DFT code, r²SCAN single point with band energies, 2 runs (24 atoms, bands at 1 k-point): 10 s (16 k-points) and 13 s (45 k-points) on 4 vCPUs (AMD EPYC).", "Our DFT code, HSE06 single point with band energies (24 atoms, 16 k-points, bands at 1 k-point): 40 s on 16 vCPUs (AMD EPYC).", "Our DFT code, HSE06 single point, 2 runs (96 atoms, 2 k-points, cell with vacuum): 15 to 29 min each on 32 vCPUs (AMD EPYC).", "Our DFT code, HSE06 single point, 2 runs (cell with vacuum): 11 min (48 atoms, 6 k-points) and 92 min (72 atoms, 4 k-points) on 16 vCPUs (AMD EPYC).", "Together these used 65 vCPU-hours.", "These runs were for 5 cuts of its faces together."]}}